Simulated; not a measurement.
{"formula": "Cs3LiTi7O16", "space_group": "P1", "property": "point defect", "of": {"defect": "Ce on Li's site"}, "method": {"name": "r²SCAN supercell at one k-point, searched from several starting structures in PBEsol, relaxed in VASP, given its energies by single points in our DFT code, corrected for its size, and set against HSE06's band edges", "program": "VASP 6.6.1 for the supercells' structures, with our DFT code for their energies, our DFT code for the band edges and the permittivity, and pydefect 0.10.1 for the correction", "known_error": "Levels of a 4f shell weren't checked against measurement, but in r²SCAN Eu's lay 1.1 and 2.9 eV nearer the valence band, in two crystals, than an empirical model of spectra puts them; formation energies were 0.5 eV off for Schottky and Frenkel pairs, nearly all in halides, and a like calculation of neutral oxygen vacancies was 0.8 eV off. All those tests but the oxygen vacancies' had VASP's energies for the supercells, and not our DFT code's. The cells weren't relaxed again in our DFT code, which would usually change the energies only slightly. A capture's relaxation and emission peak are more sensitive to that."}, "notes": ["Charges from +3 to +1 were calculated, in a supercell of 81 atoms whose images lie 10.3 Å apart. There, at one mean-value k-point, away from Γ, VASP relaxed eleven defect structures with PBEsol, and then, with r²SCAN, the best at each charge that the defect held. A relaxation stops, often at its first step in the second functional, once it is predicted to gain under 4 meV more in the first or 8 meV in the second, and that gain is counted. One that runs out of steps may have up to 50 meV left. The size correction (after Kumagai and Oba) uses a static permittivity of 9 to 55 by axis.", "Where Ce has a partly filled d or f shell, its levels are less sure, since r²SCAN misplaces such a shell. Spin–orbit coupling is left out, though it is strong in the f shell of Ce.", "Each charge's spin was chosen at a k-point that splits degenerate levels, and in PBEsol unless another came close there, so a higher one may be the true one. Only the nearest neighbours are listed, so longer bonds may be left out. In such a compound of Ti, HSE06's gap may be too wide as well as too narrow, and the levels' depths err with it. The edges' error also passes into the formation energies of charged states, and of those with a shallow or localised carrier.", "The remaining notes are on the crystal's structure and ground state.", "In a wide-gap oxide of Ti, V, Nb, Ta, Mo or W, the gap in r²SCAN is typically 0 to 15% below the measured edge of absorption, by our tests."], "caution": "Some of these results are doubtful; see the notes after them.", "structure": {"cell": {"a": 7.06, "b": 7.089, "c": 8.819, "alpha": 103.73, "beta": 89.93, "gamma": 114.7}, "sites": [["Cs", "1a", 0, 0, 0], ["Cs", "1a", 0.311, 0.6888, 1.0077], ["Cs", "1a", 0.6946, 0.318, 1.0157], ["Li", "1a", 0.0445, 0.6405, 0.3747], ["Ti", "1a", -0.0431, 0.3567, 0.6179], ["Ti", "1a", 0.2035, 0.0981, 0.6194], ["Ti", "1a", 0.285, 0.3971, 0.3735], ["Ti", "1a", 0.449, 0.8498, 0.6183], ["Ti", "1a", 0.5464, 0.145, 0.3906], ["Ti", "1a", 0.7107, 0.6037, 0.6191], ["Ti", "1a", 0.803, 0.8811, 0.3741], ["O", "1a", 0.0545, 0.1639, 0.4429], ["O", "1a", 0.1521, 0.4391, 0.2325], ["O", "1a", 0.0967, 0.272, 0.752], ["O", "1a", 0.2063, 0.5736, 0.5653], ["O", "1a", 0.3134, 0.9241, 0.4522], ["O", "1a", 0.3347, 1.0096, 0.7559], ["O", "1a", 0.3989, 0.2137, 0.2563], ["O", "1a", 0.4502, 0.3349, 0.5756], ["O", "1a", 0.5532, 0.6628, 0.4389], ["O", "1a", 0.6023, 0.7772, 0.7509], ["O", "1a", 0.6567, 0.9834, 0.2566], ["O", "1a", 0.6967, 0.0887, 0.5751], ["O", "1a", 0.7976, 0.4111, 0.4523], ["O", "1a", 0.8911, 0.7357, 0.233], ["O", "1a", 0.8667, 0.5418, 0.7556], ["O", "1a", 0.9388, 0.8413, 0.565]], "relaxed_in": "r²SCAN", "starting_structure": "a guess, made by putting other elements into another crystal's structure, and relaxing or resizing it with learned potentials"}, "values": {"host_band_gap_eV": 4.56, "stable_charges": [3, 2, 1, 0], "further_charges_may_be_stable": true, "transition_levels": [{"charges": "+3/+2", "above_valence_band_eV": 3.07, "below_conduction_band_eV": 1.49}, {"charges": "+2/+1", "above_valence_band_eV": 4.39, "below_conduction_band_eV": 0.17}, {"charges": "+1/0", "above_valence_band_eV": null, "below_conduction_band_eV": null}], "formation_energy_with_fermi_level_at_valence_band_top_eV": {"+3": -9.69, "+2": -6.61, "+1": -2.22, "0": null}, "formation_energy_with_fermi_level_in_mid_gap_eV": -2.85, "growth_for_these_energies": {"favours_the_defect": "most", "chemical_potentials_from_elements_at_0_K_eV": {"Ce": -2.84, "Li": -1.5}, "in_equilibrium_with": ["solid Cs₂Ti₄O₉ from the Materials Project", "solid Ti₂O₃ from the Materials Project", "solid Ce₃Ti₄O₁₂ (structure by analogy)", "solid Cs₂Ti₂O₅ (structure by analogy)"]}, "unpaired_electrons": {"+3": 0, "+2": 1, "+1": 2}, "capture_of_a_carrier": {"charge_before": 2, "captures": "hole", "zero_phonon_line_eV": 3.07, "relaxation_energy_eV": null, "mean_phonon_energy_meV": null, "huang_rhys_factor": null, "classical_barrier_to_nonradiative_capture_eV": null, "emission_peak_if_radiative_eV": null, "emission_width_at_300_K_eV": null}}, "ground_state": {"method": "r²SCAN", "program": "our DFT code", "energy_above_hull_meV_per_atom": 0, "magnetic_order": "none"}, "notes_on_the_results": {"notes": ["Those differ slightly, which adds to the error of any difference between the runs, and can by itself fail a check.", "Aligned by the mean electrostatic potential, HSE06's valence-band top lies 0.68 eV below r²SCAN's, and its conduction-band bottom 0.56 eV above r²SCAN's, whose gap is 3.32 eV with the supercell's settings. Unless it is said below, a deep level stays put while those edges move, so its depth changes by that edge's shift.", "The formation energies and levels are from single points in our DFT code with r²SCAN, at the same k-point, on the structures that VASP relaxed: the perfect cell's and the defect's at charges of +3, +2 and +1. The elements' energies are our DFT code's too, as the chemical potentials are. The structures, the spins, the orbitals that decide which states count, the band masses and the relaxation that follows a capture are VASP's. So are r²SCAN's own gap and band edges above, and the energy by which the perfect crystal traps a carrier, which therefore compares only roughly with the energies here.", "The level (+1/0) isn't given: a further electron may well be held like the one before it, but this method can't show how deeply. It isn't known whether the defect can turn negative. At a charge of +1 the electron has a wide orbital made of the band's own states, so that electron's energy is counted from the conduction-band bottom, and moves with it from r²SCAN to HSE06.", "At a charge of +3, it has 6 O at 2.13 to 2.34 Å, where Li had 6 O at 2.05 to 2.28 Å. At a charge of +2, with one unpaired electron and 74% of the atoms' spin on one Ce, it has 6 O at 2.19 to 2.42 Å, where Li had 6 O at 2.05 to 2.28 Å, and lies 0.3 Å off the site. At a charge of +1, with two unpaired electrons and 39% of the atoms' spin on one Ce, it has 6 O at 2.20 to 2.44 Å, where Li had 6 O at 2.05 to 2.28 Å, and lies 0.4 Å off the site.", "At a charge of +2 the defect can capture a hole from the valence-band top, which frees 3.07 eV. The energy that the atoms then give to phonons is too sensitive to the small forces that were left on the initial structure, so it isn't given, and nor is what follows from it. Any error in HSE06's gap passes into these energies. Transitions within Ce's own d or f shells weren't calculated. The hole is taken from its band's edge, though by this method it first traps itself in this crystal, by 0.66 eV, which would lower the zero-phonon line by as much.", "These numbers aren't settled, and are only for information. With the Fermi level at the valence-band top, the formation energy came out at 2.29 eV or less at a charge of 0. A bound isn't a run's energy, but that of the next charge with a weakly bound carrier added.", "O₂ is taken as no richer than at 1000 K and 1 bar, and all else is at 0 K. With the Fermi level less than 3.31 eV above the valence-band top its energy is below zero, so it would form until it had pushed the Fermi level back.", "The remaining notes are on the crystal's structure and ground state.", "The crystal's relaxation moved far from the starting structure."]}, "run_times": {"this_property": ["Our DFT code, r²SCAN single point (27 atoms, 24 k-points): 28 s on 4 vCPUs (Intel Xeon).", "Our DFT code, HSE06 single point with band energies (27 atoms, 18 k-points, bands at 4 k-points): 3.1 min on 16 vCPUs (Intel Xeon).", "Our DFT code, r²SCAN single point with band energies (27 atoms, 48 k-points, bands at 4 k-points): 10 s on 16 vCPUs (AMD EPYC).", "Our DFT code, r²SCAN DFPT Γ-point phonons, permittivity and Born charges with their ground state (27 atoms, 24 k-points, further k-points of its own for the field's response): 76 s on 16 vCPUs (AMD EPYC).", "pydefect, finite-size charge corrections, 16 runs: 1 to 5 s each on 4 vCPUs (AMD EPYC), summing to 51 s.", "Our DFT code, r²SCAN single point, 3 runs (81 atoms, 1 k-point): from 60 s to 7.7 min (spin-polarised, charged cell) on 4 vCPUs (Intel Xeon), summing to 10 min.", "Our DFT code, r²SCAN single point (81 atoms, 1 k-point, spin-polarised, charged cell): 6.8 min on 16 vCPUs (Intel Xeon).", "Our DFT code, r²SCAN single point, with its SCF unconverged (81 atoms, 1 k-point, spin-polarised, charged cell): 16 min on 4 vCPUs (Intel Xeon).", "Its runs, timed or not, include those on the perfect crystal, and any on an element, but not those behind its hull of competing phases."]}}